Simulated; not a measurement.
{"formula": "Cd2ScSbO6", "space_group": "R3", "property": "Mössbauer parameters", "of": {"nucleus": "121Sb"}, "method": {"name": "r²SCAN", "program": "dft", "known_error": "In our tests its isomer shifts missed 16 measured ones by 0.5 mm/s on average, and its quadrupole couplings missed 83 measured ones of various elements, three of them Sb's, by 10% in the median."}, "notes": ["The parameters are for atoms at rest. Velocities are for the γ ray of 37.13 keV. The coupling is eQVzz, for the ground level's tabulated quadrupole moment Q of −543 mb (Stone, IAEA, INDC(NDS)-0833, 2021).", "The isomer shift is against InSb, from the density at the nucleus by a straight line that is fitted to the measured shifts of 16 sites. In our tests that line put InSb itself at +0.47 mm/s, and not at zero. How well it ranks similar crystals hasn't been tested.", "Spin–orbit coupling is left out, which can move the gradients at and beside Sb. In our tests it moved some heavy elements' by next to nothing, and Bi's in Bi₂Se₃ by over half.", "The remaining notes are on the crystal's structure and ground state.", "The gap in r²SCAN is typically 20 to 30% too narrow, by our tests."], "structure": {"cell": {"a": 5.494, "c": 13.991}, "sites": [["Cd", "3a", 0, 0, 0], ["Cd", "3a", 0, 0, 0.4973], ["Sc", "3a", 0, 0, 0.23], ["Sb", "3a", 0, 0, 0.7271], ["O", "9b", 0.0025, 0.3987, 0.4691], ["O", "9b", 0.0735, 0.7191, 0.3065]], "relaxed_in": "r²SCAN", "starting_structure": "a calculated one from the Alexandria database"}, "values": {"sites": {"Sb": {"isomer_shift_mm_per_s": 8.29, "quadrupole_coupling_mm_per_s": -0.17, "Vzz_1e21_V_per_m2": 0.38, "asymmetry": 0, "Vzz_axis": "along c"}}}, "ground_state": {"method": "r²SCAN", "program": "dft", "energy_above_hull_meV_per_atom": 0, "magnetic_order": "none"}, "notes_on_the_results": {"notes": ["By Löwdin's projections, Sb's valence shell holds 0.99 s and 1.84 p electrons, of which the p orbital along the axis of Vzz holds 0.62 electrons, and the two across it 0.61 each on average. These counts move charge from anions to cations, so they compare only between sites with like neighbours, and to about 0.03 electron. In our tests an imbalance of under 0.2 electron followed the gradient poorly. In a few test crystals an s electron was worth about −19 mm/s of shift, and a p electron +1."]}, "run_times": {"this_property": ["r²SCAN single point with electric field gradients (10 atoms, 7×7×7 k-mesh): 14 s on 4 vCPUs (Intel Xeon).", "r²SCAN single point (10 atoms, 7×7×7 k-mesh): 25 s on 4 vCPUs (Intel Xeon).", "Together these used 2.6 vCPU-minutes."]}}